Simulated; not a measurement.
{"material": "amorphous Ge₄₉Sb₁₄Se₃₇", "family": "selector and phase-change alloys", "design": {"base": "Ge", "second": "Sb", "second_percent": 14, "third": "Se", "third_percent": 37, "fourth": null, "fourth_percent": 0}, "nominal_atomic_percent": {"Ge": 49.0, "Sb": 14.0, "Se": 37.0}, "method": "One cell of this glass, which learned potentials quenched from the melt and DFT then relaxed. One cell's values scatter about the glass's. The melts were cooled under a load, which was chosen to bring six trial glasses near their measured densities. So fast a quench leaves more disorder than a real glass has, and the composition may really crystallise or unmix. VASP then calculated the cells in r²SCAN+rVV10 at one k-point, without spin. A cell counts as relaxed if no force is over 0.15 eV/Å. A learned potential proposes how the ions follow a strain or a field, and directions in which it slides are pinned. That can leave one cell's modulus a fifth too high. The moduli are Voigt's averages, an upper bound. Neighbours are counted within 0.4 Å of the sum of their covalent radii but not across four-membered rings, and their means are over the atoms. The mean bond length averages each kind of bond's median. The formation energy is from the elements' crystals and molecules, whose runs had their own cutoff and k-meshes, with no correction. The electrons' responses are plain r²SCAN's. The spectrum is of independent electrons on a finer mesh, with the empty bands raised by HSE06's shift. Tauc's line is fitted where α is 100,000 to 400,000 per cm. The index is at 1550 nm, from that spectrum alone. The index leaves out the defects' absorption, below the Tauc gap or under 0.25 eV in r²SCAN. A nearly gapless cell's index can be a fifth from the others'.", "check_against_measurements": {"summary": "Against measurements on chalcogenide films and glasses, this method's mean error, and its root-mean-square error in a change, were: density 3% low and 4% (32 cases, and 1 with no value); Young's modulus 14% low and 20% (32 cases); index 7% high and 11% (18 cases); dielectric constant κ 4% high and 24% (8 cases, and 2 with no value); Tauc gap 22% low and 29% (27 cases). Over amorphous materials of all sorts, they were 1% high and 2% for 50 bond lengths, and 1% high and 13% for 53 coordination numbers. Between like materials the Tauc gap did no better than predicting no change. There were too few cases to judge dielectric constant κ. No formation energy or thermal conductivity was compared.", "properties": {"density": {"bar": "met", "least_change_taken_as_resolved": "10%"}, "Young's modulus": {"bar": "missed, with an error in a change of 20%, against a bar of 13% and 44% for predicting no change", "least_change_taken_as_resolved": "22%"}, "refractive index": {"bar": "missed, with an error in a change of 11%, against a bar of 3.5% and 22% for predicting no change", "least_change_taken_as_resolved": "13%"}, "mean bond length": {"bar": "missed, with an error in a change of 2.7% among films, against a bar of 2% and 22% for predicting no change", "least_change_taken_as_resolved": "4%"}, "mean coordination number": {"bar": "missed, with an error in a change of 13% (15% among films), against a bar of 10% and 69% for predicting no change", "least_change_taken_as_resolved": "17%"}}, "failed": {"Tauc gap, between like materials": "an error in a change of 29%, against a bar of 9% and 24% for predicting no change"}}, "atoms_in_the_cell": {"Ge": 49, "Sb": 14, "Se": 37}, "density_g_per_cm3": 4.991, "youngs_modulus_gpa": 34.371, "mean_coordination": 3.1, "mean_bond_length_angstrom": 2.52, "formation_energy_ev_per_atom": -0.036, "refractive_index": 4.109, "tauc_gap_ev": 0.637, "bulk_modulus_gpa": 26.261, "shear_modulus_gpa": 13.407, "hse06_gap_between_levels_at_gamma_ev": 0.93, "failures": ["It gave no response to a field. Its Born charges missed their sum rule by over 0.1 e an atom, as a stalled run's can, and it is left out."], "structure_from_the_learned_potential": {"cubic_cell_side_angstrom": 13.948, "positions_angstrom": {"Ge": [[4.244, 0.002, 8.502], [0.344, 8.636, 12.747], [3.615, 2.531, 13.727], [12.068, 13.381, 12.42], [6.441, 7.326, 7.42], [2.831, 4.775, 4.499], [5.199, 9.109, 4.425], [10.454, 5.175, 11.685], [11.814, 1.86, 12.97], [9.176, 10.854, 12.636], [6.874, 11.377, 7.807], [7.298, 1.068, 7.898], [5.124, 11.257, 11.667], [2.856, 9.593, 3.733], [11.577, 5.927, 5.098], [10.207, 10.885, 10.402], [5.951, 12.593, 9.738], [6.862, 11.299, 13.419], [9.926, 13.306, 6.122], [0.783, 13.521, 6.285], [5.623, 2.948, 3.119], [13.803, 2.609, 0.318], [9.338, 9.156, 5.156], [4.454, 0.145, 0.404], [1.841, 2.495, 4.27], [11.659, 8.333, 2.319], [6.391, 10.878, 2.758], [12.306, 2.552, 6.262], [13.53, 6.678, 1.997], [1.439, 6.515, 9.706], [5.92, 6.774, 5.049], [9.009, 10.309, 8.349], [9.048, 8.385, 1.596], [3.806, 6.876, 10.264], [0.71, 1.984, 6.38], [13.579, 12.013, 4.562], [12.675, 10.432, 13.669], [3.056, 5.006, 0.233], [11.619, 6.77, 10.093], [4.652, 5.76, 12.338], [9.312, 3.764, 1.089], [11.622, 1.922, 3.959], [1.757, 7.911, 2.234], [9.537, 3.255, 3.491], [13.727, 6.536, 11.512], [3.062, 13.556, 2.413], [13.885, 1.836, 2.719], [0.874, 5.248, 7.676], [7.211, 2.712, 12.395]], "Sb": [[3.314, 12.555, 6.427], [1.184, 12.312, 8.578], [6.935, 13.349, 1.203], [10.893, 1.117, 8.004], [0.35, 5.18, 13.824], [9.036, 5.082, 5.33], [7.245, 13.201, 5.907], [4.045, 0.971, 4.456], [0.942, 8.949, 8.714], [5.11, 9.584, 7.061], [8.724, 7.667, 8.807], [7.242, 6.661, 12.714], [3.65, 9.541, 9.716], [12.167, 4.956, 7.478]], "Se": [[3.509, 6.053, 2.449], [5.118, 4.361, 5.252], [1.938, 6.504, 5.857], [10.116, 8.812, 13.357], [1.243, 10.168, 5.321], [1.763, 3.112, 8.174], [0.579, 13.42, 2.49], [5.112, 5.728, 8.621], [7.818, 0.104, 10.038], [10.64, 10.991, 6.649], [10.71, 5.427, 0.138], [13.226, 10.147, 2.068], [6.419, 9.328, 0.797], [8.92, 2.767, 7.612], [3.498, 11.218, 2.088], [5.217, 2.145, 8.068], [10.864, 13.595, 3.917], [11.58, 3.142, 10.977], [3.53, 12.795, 12.589], [10.494, 12.381, 13.943], [9.097, 10.485, 3.096], [8.096, 4.76, 11.035], [7.011, 4.138, 0.544], [2.285, 0.39, 9.764], [7.816, 6.596, 3.602], [1.343, 10.071, 11.088], [1.51, 1.805, 12.764], [0.128, 12.436, 13.125], [13.128, 4.882, 3.538], [7.212, 8.556, 10.732], [9.767, 1.596, 0.216], [11.692, 12.716, 10.151], [4.777, 3.352, 11.662], [11.824, 8.31, 4.828], [2.469, 8.344, 13.937], [11.907, 9.184, 10.457], [7.696, 1.777, 3.754]]}}, "structure_relaxed_by_dft": {"cubic_cell_side_angstrom": 13.965, "positions_angstrom": {"Ge": [[4.4, 0.036, 8.253], [0.458, 8.564, 12.748], [3.312, 2.438, 13.506], [11.909, 13.227, 12.7], [6.461, 7.365, 7.358], [3.062, 4.758, 4.244], [5.28, 9.218, 4.322], [10.482, 5.089, 11.583], [11.726, 1.727, 13.058], [8.977, 10.941, 12.992], [6.993, 11.346, 7.79], [7.558, 1.033, 8.008], [5.027, 11.104, 11.513], [2.828, 9.353, 3.832], [11.81, 5.95, 5.236], [9.996, 10.713, 10.753], [5.89, 12.558, 9.646], [6.707, 11.83, 13.222], [10.196, 13.202, 6.268], [1.059, 13.34, 6.399], [5.934, 2.876, 2.76], [13.723, 2.618, 0.249], [9.421, 9.028, 5.293], [3.991, 0.1, 0.103], [1.987, 2.481, 4.217], [11.742, 8.528, 2.305], [5.704, 11.428, 2.934], [12.581, 2.511, 6.316], [13.507, 6.673, 1.912], [1.7, 6.581, 9.619], [6.248, 6.926, 4.882], [9.054, 10.224, 8.524], [7.937, 8.936, 1.983], [4.044, 7.22, 10.161], [0.953, 1.844, 6.368], [13.688, 11.885, 4.712], [12.721, 10.173, 13.859], [2.952, 4.929, 0.007], [11.685, 6.82, 10.048], [4.557, 5.55, 12.056], [9.434, 3.875, 1.164], [11.819, 1.944, 4.026], [1.649, 8.03, 2.068], [9.741, 3.315, 3.569], [13.867, 6.554, 11.357], [2.815, 13.555, 2.259], [0.041, 1.912, 2.684], [1.229, 5.291, 7.547], [7.151, 2.181, 12.774]], "Sb": [[3.6, 12.751, 6.015], [0.995, 12.652, 8.996], [6.513, 0.071, 0.767], [11.257, 0.998, 8.042], [0.252, 5.169, 13.726], [9.305, 5.074, 5.495], [7.556, 13.209, 5.996], [4.149, 0.89, 4.155], [0.513, 8.775, 8.603], [5.115, 9.643, 6.971], [8.696, 7.561, 8.827], [7.1, 6.519, 12.664], [2.902, 10.279, 9.258], [12.56, 4.907, 7.545]], "Se": [[3.537, 5.945, 2.161], [5.445, 4.534, 4.849], [2.204, 6.499, 5.618], [9.344, 8.824, 0.01], [1.383, 10.016, 5.53], [2.125, 3.163, 7.991], [0.409, 13.467, 2.557], [5.094, 5.765, 8.451], [7.657, 0.107, 10.234], [10.826, 10.899, 6.913], [10.706, 5.522, 0.022], [13.787, 10.002, 2.185], [6.049, 10.077, 0.861], [9.273, 2.672, 7.867], [3.245, 11.195, 2.173], [5.476, 2.133, 7.798], [11.211, 13.556, 4.091], [11.472, 2.924, 11.037], [3.253, 12.423, 12.524], [10.392, 12.353, 0.358], [9.05, 10.616, 3.458], [8.12, 4.716, 11.096], [7.061, 4.071, 0.694], [2.58, 0.574, 9.689], [8.339, 6.71, 3.635], [0.719, 10.122, 10.886], [1.199, 1.838, 12.478], [0.008, 12.26, 13.223], [13.233, 4.927, 3.565], [7.144, 8.459, 10.726], [9.785, 1.613, 0.465], [11.293, 12.694, 10.469], [4.826, 3.038, 11.666], [11.927, 8.312, 4.909], [2.634, 8.361, 13.827], [11.5, 8.954, 11.302], [7.929, 1.786, 3.755]]}}, "run_times": ["melt and quench on a learned NEP in LAMMPS, and an anneal on PET-MAD-S 1.6, 6 runs (100 atoms): 1,129 to 1,670 s each on 4 vCPUs (AMD EPYC).", "r²SCAN+rVV10 relaxation in VASP, 6 runs (100 atoms): 551 to 2,717 s each on 16 vCPUs (AMD EPYC, Intel Xeon).", "r²SCAN response to a field in VASP, with no result: 4,942 s on 16 vCPUs (AMD EPYC).", "r²SCAN+rVV10 elastic constants in VASP, 6 runs (100 atoms): 595 to 1,759 s each on 16 vCPUs (AMD EPYC, Intel Xeon).", "HSE06 levels in VASP, 4 runs (100 atoms): 100 to 194 s each on 16 vCPUs (AMD EPYC, Intel Xeon).", "r²SCAN optical spectrum in VASP, 4 runs (100 atoms): 508 to 972 s each on 16 vCPUs (AMD EPYC).", "r²SCAN response to a field in VASP, 3 runs (100 atoms): 2,919 to 6,826 s each on 16 vCPUs (AMD EPYC).", "r²SCAN+rVV10 force constants in VASP, 2 runs (100 atoms): 541 to 619 s each on 16 vCPUs (AMD EPYC)."]}